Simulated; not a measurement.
{"material": "Im-3m Mo(100) on Fm-3m ZrN(100)", "family": "joints between two conductors", "design": {"substrate": "ZrN", "film": "Mo", "fit": 1}, "method": "One abrupt interface between two stoichiometric slabs in vacuum, at 0 K, with the film strained to the substrate. Indices are on the axes of each space group's standard setting. Each crystal was relaxed beforehand in r²SCAN+rVV10 in VASP. The learned potential PET-MAD ranked its faces and endings, and with D3 chose the arrangement, and but for magnetic metals and some other magnets set the film's thinning and inner displacements and each slab's far face, which DFT holds as they are. r²SCAN+rVV10 in our DFT code (PAW, 480 eV, dipole correction) relaxed up to 6 Å on each side of the interface, and the same atoms of each slab alone, for up to three pairs of endings. The values are those of the pair with the highest work of separation less the cost of its two cuts, which is the potential's less what the bare slabs gain in DFT.", "check_against_measurements": {"summary": "The works were compared with published values for 30 pairs. The 6 pairs of solid elements, whose values rest on estimated surface energies, were 0.27 J/m² off (root mean square), but the 24 of a metal on a carbide, nitride or boride, mostly measured as liquid drops and then raised by 28% (the median by which the solid metals' calculated surface energies exceed their liquids' measured surface tensions), were 1.3 J/m² too high on average, and their differences hardly beat predicting none (1.15 against 1.26 J/m²). The work functions of 41 faces, nearly all of elements, were 0.31 eV off, and 0.11 eV too low on average. Works between other compounds, and the distance, are unchecked. About a fifth of the library was added after this comparison: most of its magnets, ordered alloys and semimetals, every crystal of over 24 atoms, and those with Pr, Nd or a noble gas.", "properties": {"work of separation": {"bar": "missed, with an error in a change of 1.18 J/m², against a bar of 0.45 and 1.44 for predicting no change", "least_change_taken_as_resolved": "1.45 J/m²"}, "contact potential": {"bar": "missed, with an error in a change of 0.41 eV, against a bar of 0.30 and 0.82 for predicting no change", "least_change_taken_as_resolved": "0.45 eV"}}}, "warnings": ["Nothing tests how far the two crystals would react in time, or whether this interface could be grown. Other faces, endings or oxygen contents can give very different values."], "substrate": {"formula": "ZrN", "space_group": "Fm-3m", "lattice_lengths_A": [4.58, 4.58, 4.58], "face": "(100)", "cells_in_the_ending": 1, "outer_planes_before_relaxing": "ZrN, ZrN at 2.3 Å", "on_the_relaxed_bare_face": "each element's outermost atom lies at a depth of 0.0 Å for N and 0.2 Å for Zr", "bare_work_function_eV": 2.18}, "film": {"formula": "Mo", "space_group": "Im-3m", "lattice_lengths_A": [3.149, 3.149, 3.149], "face": "(100)", "cells_in_the_ending": 1, "outer_planes_before_relaxing": "Mo, Mo at 1.6 Å", "note": "The lattice lengths are the unstrained crystal's, and the bare levels the strained film's.", "bare_work_function_eV": 3.89}, "fit": "1 cell of Mo(100) on 1 of ZrN(100), with [010] along [011], in 10.5 Å² and 20 atoms; the film is strained by +2.9% and +2.9% in the plane and −1.7% along its normal", "values": {"work_of_separation_J_per_m2": 5.62, "shortest_distance_across_A": 2.15, "contact_potential_eV": 1.71}, "standard_errors": {}, "definitions": {"work_of_separation_J_per_m2": "The energy to part the interface into two relaxed slabs, with the film still strained.", "shortest_distance_across_A": "The shortest distance between an atom of the substrate and one of the film.", "contact_potential_eV": "The film's work function less the substrate's, on the bare faces that join."}, "search": ["the learned potential PET-MAD, with D3's dispersion, relaxed 32 placings, and has a work of separation of 5.24 J/m² for this one", "ZrN ends, before relaxing and in one cell of its face, in ZrN, ZrN at 2.3 Å"], "other_endings": [], "bonding": "shortest distance across 2.15 Å (Mo–N, the film's atom first); contacts within 1.17 times their covalent radii and 0.7 Å of both atoms' shortest: Mo–N 9.5 per nm² at 2.15 Å, Mo–Zr 9.5 per nm² at 3.36 Å", "structure": {"cell_A": [[3.239, 0.0, 0.0], [0.0, 3.239, 0.0], [0.0, 0.0, 38.4]], "symbols": "Zr N Zr N Zr N Zr N Zr N Zr N Mo Mo Mo Mo Mo Mo Mo Mo", "substrate_atoms": 12, "positions_from_the_learned_potential_A": [[1.62, 1.62, 7.34], [0.0, 0.0, 7.14], [3.24, 3.24, 9.53], [1.62, 1.62, 9.49], [1.62, 1.62, 11.8], [3.24, -0.0, 11.8], [0.0, 0.0, 14.09], [1.62, 1.62, 14.09], [1.62, 1.62, 16.37], [0.0, 0.0, 16.42], [0.0, 0.0, 18.79], [1.62, 1.62, 18.58], [0.01, 0.02, 31.26], [1.63, 1.63, 29.98], [0.01, 0.01, 28.35], [1.62, 1.63, 26.85], [0.01, 0.01, 25.26], [1.63, 1.63, 23.77], [0.01, 0.01, 22.14], [1.63, 1.63, 20.71]], "relaxed_positions_A": [[1.62, 1.62, 7.34], [0.0, 0.0, 7.14], [3.24, 3.24, 9.53], [1.62, 1.62, 9.49], [1.62, 1.62, 11.8], [3.24, 0.0, 11.8], [0.0, 0.0, 14.09], [1.62, 1.62, 14.09], [1.62, 1.62, 16.37], [0.0, 0.0, 16.43], [0.0, 0.0, 18.79], [1.62, 1.62, 18.58], [0.01, 0.01, 31.25], [1.63, 1.63, 29.97], [0.01, 0.01, 28.34], [1.62, 1.63, 26.83], [0.0, 0.01, 25.25], [1.62, 1.62, 23.76], [0.0, 0.0, 22.15], [1.62, 1.62, 20.73]], "largest_force_eV_per_A": 0.042}, "run_times": ["structure search with the learned potential PET-MAD and D3 (20 atoms): 77 s on 16 vCPUs (AMD EPYC).", "r²SCAN+rVV10 relaxation of a slab in our DFT code, 3 runs (8 to 20 atoms): 21 to 40 s each on 16 vCPUs (AMD EPYC).", "r²SCAN+rVV10 single point of a slab in our DFT code, 3 runs (8 to 20 atoms): 6 to 20 s each on 16 vCPUs (AMD EPYC)."]}